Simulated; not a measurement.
{"formula": "RhTeCl", "space_group": "C2/m", "property": "phonon spectrum", "method": {"name": "harmonic phonons by finite displacements in r²SCAN+rVV10", "program": "The DFT code for the forces and phonopy 4.13 for the interpolation, with our own scripts for the force constants and sums", "known_error": "In our tests of r²SCAN on insulators without moments, the highest optical frequency at Γ, without any longitudinal shift, was typically 1.3% from the measured one (91 crystals) and the entropy at 298 K 1.2% (62), with nine in ten within about 6 and 4%, but one soft polar mode was 30% too low."}, "notes": ["The force constants are from frozen waves at 6 distinct wavevectors, on a superlattice that is at least 7 Å across.", "The LO–TO splitting is from Born charges and ε∞ found by perturbation theory with r²SCAN.", "The optical frequencies at Γ are without the shift of the longitudinal modes.", "The sums over the modes are given whether or not the crystal survives to each temperature, and leave out anharmonicity and thermal expansion.", "An instability between the calculated wavevectors could be missed, as could a weak one to a uniform strain.", "The Debye temperature is that of a Debye spectrum with the same mean frequency, and can lie far from the usual one, which rests on the sound waves.", "The dispersion's lines are in the reciprocal axes of the conventional cell, and run from Γ up to the wave that doubles the primitive cell. A point with * is interpolated, which is least sure for the lowest branches, and can make a real mode imaginary. At ζ = 0 the longitudinal modes have their shift for that direction. On a superlattice under 10 Å across, a low mode with * can be off by half or more, as one was in our test of HfVGe.", "Wavevectors q are in the reciprocal axes of the conventional cell.", "The values leave out spin–orbit coupling."], "caution": "Some of these results are doubtful; see the notes after them.", "structure": {"cell": {"a": 13.031, "b": 3.665, "c": 6.661, "beta": 118.63}, "sites": [["Rh", "4i", 0.2485, 0, 0.2532], ["Te", "4i", 0.3664, 0, 0.0348], ["Cl", "4i", 0.1316, 0, 0.464]], "relaxed_in": "r²SCAN+rVV10", "starting_structure": "a calculated one from the Materials Project"}, "values": {"has_imaginary_modes": false, "highest_frequency_cm-1": 265, "optical_frequencies_at_gamma_cm-1": [84, 101, 146, 152, 157, 165, 177, 199, 208, 218, 219, 224, 227, 246, 249], "highest_longitudinal_frequency_at_gamma_cm-1": 258, "frequencies_at_zone_boundary_cm-1": {"q = (1, 0, 0)": [24, 28, 40, 88, 104, 146, 150, 166, 167, 174, 199, 206, 222, 222, 224, 229, 248, 256], "q = (1, 0, 1/2)": [37, 40, 46, 69, 80, 120, 157, 169, 171, 188, 198, 210, 216, 216, 221, 231, 250, 258], "q = (0, 0, 1/2)": [46, 51, 56, 77, 81, 124, 155, 168, 171, 192, 200, 207, 219, 219, 224, 227, 252, 265], "q = (1/2, 1/2, 0)": [76, 82, 106, 108, 128, 136, 169, 175, 186, 189, 196, 197, 210, 212, 219, 220, 241, 242], "q = (1/2, 1/2, 1/2)": [86, 94, 97, 100, 141, 144, 159, 164, 177, 182, 202, 203, 212, 215, 217, 220, 237, 241]}, "dispersion_cm-1": {"(ζ, 0, 0)": {"ζ = 0": [0, 0, 0, 84, 101, 146, 152, 164, 165, 177, 200, 208, 218, 219, 225, 227, 246, 249], "ζ = 1/4*": [10, 11, 15, 85, 101, 146, 152, 165, 165, 177, 199, 208, 219, 219, 225, 227, 246, 250], "ζ = 1/2*": [18, 20, 28, 86, 102, 146, 151, 165, 166, 176, 199, 207, 220, 221, 224, 228, 247, 253], "ζ = 3/4*": [23, 26, 36, 88, 103, 146, 150, 166, 166, 175, 199, 206, 221, 222, 224, 229, 248, 255], "ζ = 1": [24, 28, 40, 88, 104, 146, 150, 166, 167, 174, 199, 206, 222, 222, 224, 229, 248, 256]}, "(0, ζ, 0)": {"ζ = 0": [0, 0, 0, 84, 101, 152, 157, 165, 176, 177, 199, 208, 218, 219, 224, 227, 246, 249], "ζ = 1/4*": [36, 65, 87, 98, 128, 147, 158, 166, 176, 178, 194, 201, 212, 217, 225, 226, 243, 247], "ζ = 1/2*": [77, 80, 106, 108, 131, 134, 169, 174, 187, 188, 196, 197, 210, 213, 218, 221, 241, 242], "ζ = 3/4*": [44, 63, 85, 93, 128, 141, 159, 165, 180, 183, 201, 201, 214, 216, 225, 228, 242, 248], "ζ = 1": [24, 28, 40, 88, 104, 146, 150, 166, 167, 174, 199, 206, 222, 222, 224, 229, 248, 256]}, "(0, 0, ζ)": {"ζ = 0": [0, 0, 0, 84, 101, 146, 152, 157, 165, 177, 208, 218, 219, 222, 225, 227, 246, 257], "ζ = 1/8*": [11, 16, 26, 82, 98, 148, 148, 158, 166, 181, 208, 217, 218, 220, 222, 229, 248, 258], "ζ = 1/4*": [23, 32, 51, 75, 91, 139, 151, 161, 168, 189, 205, 211, 218, 218, 221, 230, 250, 261], "ζ = 3/8*": [36, 45, 65, 72, 82, 129, 154, 166, 170, 192, 201, 207, 218, 219, 223, 228, 252, 264], "ζ = 1/2": [46, 51, 56, 77, 81, 124, 155, 168, 171, 192, 200, 207, 219, 219, 224, 227, 252, 265]}}, "density_of_states": {"bin_width_cm-1": 20, "percent_of_modes": [0, 2, 4, 6, 8, 4, 6, 7, 12, 11, 16, 13, 10, 0]}, "mean_frequency_cm-1": 167, "mean_frequency_by_element_cm-1": {"Rh": 177, "Te": 141, "Cl": 183}, "debye_temperature_of_the_mean_frequency_K": 320, "widest_gap_cm-1": 0, "zero_point_energy_meV_per_atom": 31.0, "vibrational_free_energy_meV_per_atom": {"50 K": 30, "100 K": 27, "200 K": 8, "298 K": -22, "600 K": -157, "1000 K": -394}, "vibrational_entropy_J_per_K_mol_atoms": {"50 K": 3.6, "100 K": 11.2, "200 K": 24.5, "298 K": 33.6, "600 K": 50.5, "1000 K": 63.1}, "isochoric_heat_capacity_J_per_K_mol_atoms": {"50 K": 6.7, "100 K": 15.6, "200 K": 21.9, "298 K": 23.5, "600 K": 24.6, "1000 K": 24.8}, "isochoric_specific_heat_at_298_K_J_per_g_K": 0.265, "mean_on_site_force_constant_N_per_m": {"Rh": 219, "Te": 179, "Cl": 73}, "rms_displacement_along_one_axis_at_298_K_Å": {"Rh": 0.089, "Te": 0.091, "Cl": 0.106}, "rms_displacement_along_one_axis_at_0_K_Å": {"Rh": 0.036, "Te": 0.035, "Cl": 0.054}, "rms_displacement_by_axis_at_298_K_Å": {"Rh": {"a": 0.105, "b": 0.08, "c": 0.077}, "Te": {"a": 0.1, "b": 0.085, "c": 0.088}, "Cl": {"a": 0.115, "b": 0.103, "c": 0.101}}}, "measured": ["Measured on RhTeCl (C2/m): highest zone-centre phonon 252 cm⁻¹ (powder, film, 295 K, far-infrared transmission)."], "ground_state": {"method": "r²SCAN+rVV10", "program": "dft", "energy_above_hull_meV_per_atom": 0, "magnetic_order": "none"}, "notes_on_the_results": {"notes": ["The zone's boundary is listed only where a wave doubles the cell. The softest mode there has 50% of its kinetic energy on Te and 40% on Rh, and moves the atoms mostly along b.", "The spectrum has no gap wider than 6 cm⁻¹.", "The displacements are rough, since they rest on long waves that slide layers, chains or molecules past one another.", "The remaining notes are on the crystal's structure and ground state.", "In our tests on compounds of Rh, Ir, Pd, Pt or Au with oxygen or a halogen, so narrow a gap in r²SCAN+rVV10 was typically 45 to 65% narrower than HSE06's, which may itself be too wide."]}, "run_times": {"this_property": ["r²SCAN+rVV10 single point (6 atoms, 384 k-points): 22 s on 4 vCPUs (AMD EPYC).", "r²SCAN+rVV10 single point, 48 runs: from 9 s (6 atoms, 384 k-points) to 27 s (12 atoms, 192 k-points) on 16 vCPUs (AMD EPYC), summing to 15 min.", "r²SCAN DFPT permittivity and Born charges with their ground state (6 atoms, 200 k-points, further k-points of its own for the field's response): 39 s on 16 vCPUs (AMD EPYC).", "phonopy, phonon spectrum and thermal properties from given force constants (6 atoms): 2 s on 4 vCPUs (Intel Xeon).", "phonopy, phonon density of states from given force constants (6 atoms): 2 s on 4 vCPUs (Intel Xeon).", "phonopy, phonon dispersion from given force constants (6 atoms): 1 s on 4 vCPUs (Intel Xeon).", "Together these used 4.2 vCPU-hours."]}}